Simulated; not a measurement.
{"formula": "Cs2NaMn(CN)6", "space_group": "P2_1/c", "property": "electric field gradients and quadrupole couplings", "method": {"name": "r²SCAN", "program": "dft", "known_error": "In our tests on 74 crystals, none a known magnet or with a U, 83 quadrupole couplings lay typically 10% from the measured ones, but small ones can be far off, and in four salts with nearly degenerate d orbitals Fe's Mössbauer splittings were mostly 1.6 to 3 times too large."}, "notes": ["The gradients are for atoms at rest. Vzz is the tensor's principal value of largest size. A coupling is the size of eQVzz/h, for the isotope's tabulated quadrupole moment Q (Stone, IAEA, INDC(NDS)-0833, 2021). A site's number counts its element's sites in the structure's order.", "The gradients are those of the magnetic state, whose order, uneven filling of the orbitals or slight distortion can give a site a gradient or an asymmetry that the structure's symmetry forbids. Where it makes a site's atoms differ, the largest is given. An NQR line leaves out the hyperfine field of that order, which would split it.", "The remaining notes are on the crystal's structure and ground state.", "r²SCAN can choose the wrong magnetic order, or give one to a crystal that really has none."], "caution": "The crystal's structure or ground state is in some doubt; see the notes after the results.", "structure": {"cell": {"a": 7.459, "b": 7.89, "c": 13.202, "beta": 124.44}, "sites": [["Cs", "4e", 0.2357, 0.0612, 0.7513], ["Na", "2a", 0, 0, 0], ["Mn", "2d", 0.5, 0, 0.5], ["C", "4e", 0.263, 0.1432, 0.4769], ["C", "4e", 0.3326, 0.7086, 0.9735], ["C", "4e", 0.372, 0.0112, 0.3234], ["N", "4e", 0.1231, 0.2288, 0.4623], ["N", "4e", 0.2337, 0.6681, 0.457], ["N", "4e", 0.2959, 0.0204, 0.2184]], "relaxed_in": "r²SCAN", "starting_structure": "a calculated one from the Materials Project"}, "values": {"sites": {"Cs": {"Vzz_1e21_V_per_m2": -2.71, "asymmetry": 0.63, "isotope": "133Cs", "quadrupole_coupling_size_MHz": 0.224, "highest_NQR_line_MHz": 0.046}, "Na": {"Vzz_1e21_V_per_m2": -0.3, "asymmetry": 0.59, "Vzz_axis": "towards a neighbouring N", "isotope": "23Na", "quadrupole_coupling_size_MHz": 0.753, "highest_NQR_line_MHz": 0.398}, "Mn": {"Vzz_1e21_V_per_m2": 11.5, "asymmetry": 0.46, "isotope": "55Mn", "quadrupole_coupling_size_MHz": 91.4, "highest_NQR_line_MHz": 26.4}, "C1": {"Vzz_1e21_V_per_m2": -5.93, "asymmetry": 0.0}, "C2": {"Vzz_1e21_V_per_m2": -5.96, "asymmetry": 0.0}, "C3": {"Vzz_1e21_V_per_m2": -6.0, "asymmetry": 0.01}, "N1": {"Vzz_1e21_V_per_m2": -8.33, "asymmetry": 0.11, "isotope": "14N", "quadrupole_coupling_size_MHz": 4.12, "highest_NQR_line_MHz": 3.2}, "N2": {"Vzz_1e21_V_per_m2": -8.17, "asymmetry": 0.12, "isotope": "14N", "quadrupole_coupling_size_MHz": 4.04, "highest_NQR_line_MHz": 3.15}, "N3": {"Vzz_1e21_V_per_m2": -8.01, "asymmetry": 0.25, "isotope": "14N", "quadrupole_coupling_size_MHz": 3.96, "highest_NQR_line_MHz": 3.22}}}, "ground_state": {"method": "r²SCAN", "program": "dft", "energy_above_hull_meV_per_atom": 138, "magnetic_order": "ferromagnetic", "kind_of_order_is_decided_in_this_method": false}, "notes_on_the_results": {"notes": ["The remaining notes are on the crystal's structure and ground state.", "The magnetic order is undecided, since the lowest states are too close to rank with confidence. The spins lie 7.5 Å or more apart and hardly couple, so they would be paramagnetic at all but the lowest temperatures.", "The gap depends on the order: in r²SCAN and on the same k-points, another state, with opposed spins and no net moment, has a gap that is 0.06 eV wider.", "Without a U, the gap in r²SCAN of a compound with moments on an open d shell can be several times too narrow."]}, "run_times": {"this_property": ["r²SCAN single point with electric field gradients (32 atoms, 64 k-points, spin-polarised): 2.4 min on 16 vCPUs (AMD EPYC)."]}}